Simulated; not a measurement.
{"material": "Hf0.25Zr0.75O2 with Y on 6.25% of the cation sites and compensating vacancies on 1.56% of the O sites, stress-free", "wanted": "its permittivity, stiffness and piezoelectric constants", "series": ["Fluorite oxides with 2 Y on cation sites and 1 anion vacancy, in a cell of 32 formula units, stress-free: the host changes", "Hf0.25Zr0.75O2 with 2 X on cation sites and 1 anion vacancy, in a cell of 32 formula units, stress-free: the element X changes", "Hf0.25Zr0.75O2 with 2n Y on cation sites and n anion vacancies, in a cell of 32 formula units, stress-free: the number n changes"], "method": "Plane-wave PAW DFT in our DFT code, at 0 K, in a neutral periodic cell of 32 formula units, Zr23Hf7Y2O63, with a smooth cutoff centred at 570 eV (510 in HSE06). Structures were searched with the learned potential PET-MAD, and relaxed on the forces of r²SCAN+rVV10. The cations are in one fixed quasi-random arrangement. Vacancies and guest anions are on the lowest sites that a search of each stress-free phase found. The search for the tetragonal phase leans against forms in which Hf and Zr lose their eighth bond, so such a form can lie lower. The cell's edges are relaxed and its angles held, but for the monoclinic one. Values in r²SCAN, PBEsol, LDA and HSE06 are each relaxed again in that functional, on its own lattice. Gaps are between the last filled and the first empty level on four k-points that include Γ, after a search for lower electronic states. Optical permittivities and Born charges are by perturbation theory, on k-points that our DFT code refines. The ions' harmonic response, the stiffness and the Berry phases are by finite differences on the k-point (¼, ¼, ¼), and in HSE06 on those four points.", "definitions": "Permittivities are relative and at fixed strain, stiffnesses are at fixed field, and piezoelectric constants are the proper ones. All are those of one domain, with no part from moving walls, hopping defects or a change of phase. Axes 1, 2 and 3 are x, y and z, which lie along or near each cell's a, b and c. In the polar phase a is the long axis, and c points along the polarisation as counted from the fluorite structure. The tetragonal phase has a cell like the fluorite's, and its fourfold axis is that of its largest shift, which is usually a. d33f is along c, with the plane across it clamped. A mean is a third of the trace. The effective polar frequency is that at which one vibration with all the Born charges' strength would give the ions' part of the permittivity. The shifts are means along axis 3, for a field or a strain along it, and linearity is tested only there. Coordinations are Hoppe's effective ones.", "known_errors": ["Mean errors of r²SCAN+rVV10 against measurements at room temperature, with marks that were set beforehand: monoclinic and polar fluorites' static permittivity, 17% on 4 values (mark 25%); bulk yttria-stabilised zirconia's static permittivity, 21% on 4 values (mark 20%) and 44% on 1 change with doping, which misses; doped tetragonal and cubic films' static permittivity, 41% on 6 values (mark 25%), which misses; yttria-stabilised zirconia's optical permittivity, 9% on 1 value (mark 10%).", "For HfO2 and its alloys alone, the sizes were off by these amounts: static permittivity −31 to +145% (8 values).", "For ZrO2 and its alloys alone, the sizes were off by these amounts: static permittivity −11 to +27% (6 values); optical permittivity +9% (1 value).", "Laboratories differ by up to about half on these permittivities. Stiffnesses, piezoelectric constants, strained films and uncompensated vacancies weren't checked against measurements.", "Against denser k-meshes, in one or two doped cells, the semilocal permittivities, stiffnesses and e33 moved by 0.2% at most, and the shears' e by under 2%, but the one k-point splits tetragonal HfO2's two equal principal values by up to 6%.", "In 16 polar cells VASP, along our DFT code's patterns of shifts, differed on average by 2.9% in the ions' part of ε33, 3.7% in e33 and 0.6% in C33.", "In 3 doped hafnias, the standard deviation between two or three quasi-random arrangements was 0 to 2% in the monoclinic phase's mean static permittivity, 1 to 5% in the polar one's, 18 to 39% in the tetragonal one's and 7 to 43% in e33.", "In 5 doped zirconias, the standard deviation between two or three quasi-random arrangements was 0 to 1% in the monoclinic phase's mean static permittivity, 1 to 10% in the polar one's, 2 to 7% in the tetragonal one's and 3 to 32% in e33."], "phases": {"polar orthorhombic (Pca2₁)": {"mean_static_permittivity": {"r²SCAN+rVV10": 24.1, "r²SCAN": 24.8, "PBEsol": 25.4, "LDA": 23.9, "HSE06": 23.9}, "static_permittivity_11_22_33": {"r²SCAN+rVV10": [20.6, 25.2, 26.4], "r²SCAN": [21.2, 26.2, 27.1], "PBEsol": [21.9, 27.1, 27.2], "LDA": [20.6, 25.3, 25.8], "HSE06": [20.4, 25.1, 26.2]}, "mean_optical_permittivity": {"r²SCAN+rVV10": 4.9, "r²SCAN": 4.87, "PBEsol": 5.33, "LDA": 5.33, "HSE06": 4.55}, "e33_C_per_m2": {"r²SCAN+rVV10": -1.48, "r²SCAN": -1.28, "PBEsol": -1.36, "LDA": -1.58, "HSE06": -1.2}, "e31_C_per_m2": {"r²SCAN+rVV10": -1.29, "r²SCAN": -1.54, "PBEsol": -1.2, "LDA": -0.82, "HSE06": -1.59}, "e32_C_per_m2": {"r²SCAN+rVV10": -1.69, "r²SCAN": -1.66, "PBEsol": -1.58, "LDA": -1.55, "HSE06": -1.56}, "e15_C_per_m2": {"r²SCAN+rVV10": -0.18, "r²SCAN": -0.24, "PBEsol": -0.18, "LDA": -0.09, "HSE06": -0.25}, "e24_C_per_m2": {"r²SCAN+rVV10": 0.67, "r²SCAN": 0.66, "PBEsol": 0.71, "LDA": 0.73, "HSE06": 0.58}, "d33_pm_per_V": {"r²SCAN+rVV10": -2.5, "r²SCAN": -1.7, "PBEsol": -2.3, "LDA": -3.3, "HSE06": -1.4}, "d31_pm_per_V": {"r²SCAN+rVV10": -1.5, "r²SCAN": -2.8, "PBEsol": -1.4, "LDA": 0.3, "HSE06": -3.3}, "d32_pm_per_V": {"r²SCAN+rVV10": -3.1, "r²SCAN": -2.8, "PBEsol": -3.0, "LDA": -3.0, "HSE06": -2.4}, "d15_pm_per_V": {"r²SCAN+rVV10": -2.2, "r²SCAN": -3.2, "PBEsol": -2.4, "LDA": -1.1, "HSE06": -3.4}, "d24_pm_per_V": {"r²SCAN+rVV10": 7.9, "r²SCAN": 8.1, "PBEsol": 9.1, "LDA": 8.9, "HSE06": 6.9}, "d33f_pm_per_V": {"r²SCAN+rVV10": -3.99, "r²SCAN": -3.43, "PBEsol": -3.78, "LDA": -4.24, "HSE06": -3.08}, "C11_C22_C33_GPa": {"r²SCAN+rVV10": [366, 378, 373], "r²SCAN": [345, 377, 376], "PBEsol": [353, 366, 361], "LDA": [387, 384, 374], "HSE06": [342, 391, 390]}, "C23_C13_C12_GPa": {"r²SCAN+rVV10": [125, 114, 147], "r²SCAN": [125, 106, 137], "PBEsol": [124, 114, 145], "LDA": [132, 131, 164], "HSE06": [129, 103, 135]}, "C44_C55_C66_GPa": {"r²SCAN+rVV10": [84, 80, 115], "r²SCAN": [82, 74, 110], "PBEsol": [78, 75, 109], "LDA": [83, 83, 118], "HSE06": [85, 73, 110]}, "Hill_bulk_and_shear_moduli_GPa": {"r²SCAN+rVV10": [210, 103], "r²SCAN": [203, 100], "PBEsol": [205, 97], "LDA": [222, 103], "HSE06": [206, 102]}, "gap_eV": {"r²SCAN+rVV10": 3.8, "r²SCAN": 3.87, "PBEsol": 3.4, "LDA": 3.36, "HSE06": 4.98}, "lattice_constants_A": {"r²SCAN+rVV10": [5.272, 5.066, 5.101], "r²SCAN": [5.288, 5.077, 5.116], "PBEsol": [5.26, 5.058, 5.091], "LDA": [5.215, 5.022, 5.051], "HSE06": [5.273, 5.067, 5.105]}, "what_explains_them_in_r²SCAN+rVV10": {"volume_per_cation_site_A3": 34.06, "density_g_per_cm3": 6.906, "by_element": {"Y": {"coordination": 6.4, "bond_A": 2.259, "bader_charge_e": 2.24, "mean_born_charge_e": 3.98, "shift_against_O_pm_per_MV_per_cm": 1.13, "shift_against_O_pm_per_percent_of_strain": -1.76}, "Zr": {"coordination": 6.7, "bond_A": 2.145, "bader_charge_e": 2.69, "mean_born_charge_e": 5.32, "shift_against_O_pm_per_MV_per_cm": 0.9, "shift_against_O_pm_per_percent_of_strain": -1.07}, "Hf": {"coordination": 6.6, "bond_A": 2.126, "bader_charge_e": 2.72, "mean_born_charge_e": 5.22, "shift_against_O_pm_per_MV_per_cm": 0.89, "shift_against_O_pm_per_percent_of_strain": -1.11}, "O": {"coordination": 3.4, "bond_A": 2.144, "bader_charge_e": -1.35, "mean_born_charge_e": -2.65}}, "largest_shear_stress_that_the_held_shape_leaves_GPa": 0.6, "anions'_mean_polar_shift_A": 0.272, "vacancies'_and_guest_anions'_sites": [{"what": "anion vacancy", "bonded_sites": ["Hf", "Y", "Zr"], "nearest_dopant_A": 2.0}], "effective_polar_frequency_per_cm": 301, "ions'_part_of_the_permittivity_33": {"linear": 21.5, "between fields of ±1 MV/cm": 21.5}, "with_the_ions_clamped": {"e33_C_per_m2": 0.6, "C33_GPa": 422}, "ions'_part_of_e33_C_per_m2": {"linear": -2.08, "between strains of ±0.5%": -2.08}}}, "tetragonal (P4₂/nmc)": {"mean_static_permittivity": {"r²SCAN+rVV10": 45.1, "r²SCAN": 55.7, "PBEsol": 47.3, "LDA": 37.5, "HSE06": 47.9}, "static_permittivity's_principal_values": {"r²SCAN+rVV10": [20.8, 54.2, 60.3], "r²SCAN": [20.7, 64.5, 81.8], "PBEsol": [22.4, 57.0, 62.6], "LDA": [23.2, 42.5, 46.9], "HSE06": [20.9, 57.6, 65.2]}, "mean_optical_permittivity": {"r²SCAN+rVV10": 4.96, "r²SCAN": 4.93, "PBEsol": 5.42, "LDA": 5.43, "HSE06": 4.61}, "Hill_bulk_and_shear_moduli_GPa": {"r²SCAN+rVV10": [196, 74]}, "gap_eV": {"r²SCAN+rVV10": 4.6, "r²SCAN": 4.62, "PBEsol": 4.03, "LDA": 3.98, "HSE06": 5.75}, "lattice_constants_A": {"r²SCAN+rVV10": [5.176, 5.089, 5.096], "r²SCAN": [5.201, 5.101, 5.107], "PBEsol": [5.157, 5.078, 5.086], "LDA": [5.093, 5.038, 5.048], "HSE06": [5.178, 5.087, 5.093]}, "share_of_Hf_and_Zr_with_eight_bonds_of_those_that_vacancies_allow": {"r²SCAN+rVV10": 0.99, "r²SCAN": 0.99, "PBEsol": 0.99, "LDA": 0.99, "HSE06": 0.99}, "what_explains_them_in_r²SCAN+rVV10": {"volume_per_cation_site_A3": 33.56, "density_g_per_cm3": 7.01, "by_element": {"Y": {"coordination": 7.7, "bond_A": 2.313, "bader_charge_e": 2.26, "mean_born_charge_e": 3.99, "shift_against_O_pm_per_MV_per_cm": 1.86}, "Zr": {"coordination": 6.8, "bond_A": 2.159, "bader_charge_e": 2.7, "mean_born_charge_e": 5.4, "shift_against_O_pm_per_MV_per_cm": 2.03}, "Hf": {"coordination": 6.6, "bond_A": 2.14, "bader_charge_e": 2.74, "mean_born_charge_e": 5.31, "shift_against_O_pm_per_MV_per_cm": 2.41}, "O": {"coordination": 3.4, "bond_A": 2.163, "bader_charge_e": -1.36, "mean_born_charge_e": -2.69}}, "largest_shear_stress_that_the_held_shape_leaves_GPa": 0.4, "anions'_mean_tetragonal_shift_along_a_b_c_A": [0.22, 0.0, 0.05], "vacancies'_and_guest_anions'_sites": [{"what": "anion vacancy", "bonded_sites": ["Zr", "Zr", "Zr", "Zr"], "nearest_dopant_A": 4.0}], "effective_polar_frequency_per_cm": 210, "ions'_part_of_the_permittivity_33": {"linear": 52.5, "between fields of ±1 MV/cm": 52.9}}}, "monoclinic (P2₁/c)": {"mean_static_permittivity": {"r²SCAN+rVV10": 18.7, "r²SCAN": 19.1, "PBEsol": 19.6, "LDA": 18.5, "HSE06": 18.4}, "static_permittivity's_principal_values": {"r²SCAN+rVV10": [15.9, 19.3, 20.9], "r²SCAN": [16.3, 19.7, 21.3], "PBEsol": [16.6, 20.2, 22.0], "LDA": [15.7, 19.1, 20.8], "HSE06": [16.0, 18.9, 20.4]}, "mean_optical_permittivity": {"r²SCAN+rVV10": 4.71, "r²SCAN": 4.69, "PBEsol": 5.11, "LDA": 5.11, "HSE06": 4.37}, "Hill_bulk_and_shear_moduli_GPa": {"r²SCAN+rVV10": [189, 89]}, "gap_eV": {"r²SCAN+rVV10": 4.08, "r²SCAN": 4.13, "PBEsol": 3.63, "LDA": 3.59, "HSE06": 5.27}, "lattice_constants_A": {"r²SCAN+rVV10": [5.323, 5.161, 5.216], "r²SCAN": [5.346, 5.178, 5.219], "PBEsol": [5.315, 5.155, 5.207], "LDA": [5.263, 5.113, 5.174], "HSE06": [5.337, 5.176, 5.2]}, "what_explains_them_in_r²SCAN+rVV10": {"angles_deg": [90.0, 90.0, 99.2], "volume_per_cation_site_A3": 35.36, "density_g_per_cm3": 6.653, "by_element": {"Y": {"coordination": 6.8, "bond_A": 2.268, "bader_charge_e": 2.24, "mean_born_charge_e": 3.93, "shift_against_O_pm_per_MV_per_cm": 0.53}, "Zr": {"coordination": 6.6, "bond_A": 2.138, "bader_charge_e": 2.68, "mean_born_charge_e": 5.25, "shift_against_O_pm_per_MV_per_cm": 0.56}, "Hf": {"coordination": 6.6, "bond_A": 2.124, "bader_charge_e": 2.72, "mean_born_charge_e": 5.13, "shift_against_O_pm_per_MV_per_cm": 0.52}, "O": {"coordination": 3.4, "bond_A": 2.141, "bader_charge_e": -1.35, "mean_born_charge_e": -2.61}}, "largest_shear_stress_that_the_held_shape_leaves_GPa": 0.5, "vacancies'_and_guest_anions'_sites": [{"what": "anion vacancy", "bonded_sites": ["Hf", "Zr", "Zr"], "nearest_dopant_A": 3.6}], "effective_polar_frequency_per_cm": 346, "ions'_part_of_the_permittivity_33": {"linear": 14.6, "between fields of ±1 MV/cm": 14.6}}}}, "changes": {"from": "Hf0.25Zr0.75O2, stress-free", "the polar phase's mean static permittivity": {"r²SCAN+rVV10": 0.2, "r²SCAN": 0.1, "PBEsol": 0.1, "LDA": 0.3, "HSE06": 0.2, "methods_agree_on_the_sign": "too close to tell"}, "the polar phase's e33, in C/m²": {"r²SCAN+rVV10": 0.11, "r²SCAN": 0.15, "PBEsol": 0.14, "LDA": 0.11, "HSE06": 0.18, "methods_agree_on_the_sign": "yes"}, "the polar phase's d33 with its plane clamped, in pm/V": {"r²SCAN+rVV10": 0.16, "r²SCAN": 0.26, "PBEsol": 0.27, "LDA": 0.21, "HSE06": 0.35, "methods_agree_on_the_sign": "yes"}, "the tetragonal phase's mean static permittivity": {"r²SCAN+rVV10": -8.4, "r²SCAN": -9.5, "PBEsol": -9.3, "LDA": -5.3, "HSE06": -9.0, "methods_agree_on_the_sign": "yes"}, "the monoclinic phase's mean static permittivity": {"r²SCAN+rVV10": -0.4, "r²SCAN": -0.4, "PBEsol": -0.4, "LDA": -0.5, "HSE06": -0.3, "methods_agree_on_the_sign": "yes"}}, "r²SCAN+rVV10_structure_of_the_polar_phase": {"cell_A": [[10.545, 0.0, 0.0], [0.0, 10.132, 0.0], [0.0, 0.0, 10.202]], "fractional_positions": {"Y": "0.9877 0.9946 0.9974; 0.7646 0.4866 0.7419", "Zr": "0.9851 0.9910 0.5015; 0.0169 0.7557 0.7503; 0.9847 0.4912 0.9997; 0.9854 0.4909 0.4965; 0.0148 0.2585 0.7501; 0.0169 0.2595 0.2497; 0.7651 0.9881 0.7466; 0.7677 0.9946 0.2547; 0.7405 0.7672 0.0179; 0.7361 0.7593 0.4980; 0.7656 0.4915 0.2503; 0.7349 0.2583 0.0018; 0.4842 0.9912 0.9981; 0.4838 0.9940 0.4970; 0.4876 0.4887 0.5040; 0.5154 0.2558 0.7515; 0.5149 0.2586 0.2499; 0.2601 0.9925 0.7505; 0.2332 0.7580 0.4980; 0.2672 0.4889 0.7512; 0.2678 0.4924 0.2517; 0.2334 0.2609 0.0041; 0.2344 0.2571 0.4993", "Hf": "0.0187 0.7587 0.2493; 0.7342 0.2557 0.4973; 0.4981 0.7637 0.7417; 0.5144 0.7585 0.2485; 0.4857 0.4908 0.0033; 0.2662 0.9907 0.2483; 0.2346 0.7570 0.0000", "O": "0.8573 0.8487 0.8729; 0.8835 0.8520 0.6248; 0.8688 0.8552 0.3766; 0.8797 0.8511 0.1331; 0.9304 0.5950 0.8236; 0.8235 0.5923 0.5555; 0.9357 0.5890 0.3121; 0.8121 0.5881 0.0618; 0.8716 0.3458 0.8770; 0.8847 0.3516 0.6199; 0.8646 0.3555 0.3739; 0.8841 0.3600 0.1263; 0.9305 0.0863 0.8010; 0.8121 0.0843 0.5627; 0.9345 0.0911 0.3213; 0.8114 0.0946 0.0788; 0.6142 0.8588 0.8739; 0.6283 0.8898 0.6249; 0.6141 0.8909 0.3749; 0.6321 0.8992 0.1274; 0.5847 0.6445 0.5999; 0.6824 0.6612 0.3198; 0.5716 0.6573 0.0731; 0.6134 0.3912 0.8772; 0.6296 0.3803 0.6194; 0.6172 0.3946 0.3741; 0.6332 0.3933 0.1256; 0.6785 0.1488 0.8270; 0.5675 0.1540 0.5718; 0.6804 0.1594 0.3227; 0.5622 0.1599 0.0701; 0.3615 0.8556 0.8721; 0.3799 0.8580 0.6198; 0.3647 0.8556 0.3705; 0.3869 0.8550 0.1215; 0.4475 0.5928 0.8273; 0.3272 0.5971 0.5784; 0.4349 0.5946 0.3279; 0.3211 0.5925 0.0733; 0.3671 0.3572 0.8757; 0.3846 0.3555 0.6255; 0.3681 0.3576 0.3766; 0.3838 0.3570 0.1262; 0.4335 0.0847 0.8179; 0.3161 0.0912 0.5709; 0.4326 0.0903 0.3193; 0.3169 0.0878 0.0691; 0.1200 0.8850 0.8698; 0.1335 0.8933 0.6219; 0.1163 0.8942 0.3738; 0.1408 0.8873 0.1283; 0.1872 0.6539 0.8231; 0.0717 0.6561 0.5718; 0.1823 0.6578 0.3225; 0.0662 0.6617 0.0691; 0.1178 0.3942 0.8753; 0.1363 0.3940 0.6255; 0.1180 0.3930 0.3745; 0.1358 0.4019 0.1261; 0.1803 0.1569 0.8257; 0.0675 0.1599 0.5683; 0.1855 0.1583 0.3197; 0.0708 0.1719 0.0755"}}, "run_times": ["one phase's search with PET-MAD, and its r²SCAN+rVV10 relaxations in our DFT code, 6 runs (95 atoms): 538 to 2,523 s each on 8 vCPUs (AMD EPYC, Intel Xeon).", "r²SCAN+rVV10 relaxations and responses to fields and strains, for 3 phases, in our DFT code (95 atoms): 2,637 s on 16 vCPUs (AMD EPYC).", "the phases relaxed again in r²SCAN, in our DFT code, with steps from PET-MAD (95 atoms): 101 s on 8 vCPUs (AMD EPYC).", "r²SCAN relaxations and responses to fields and strains, for 3 phases, in our DFT code (95 atoms): 1,460 s on 16 vCPUs (AMD EPYC).", "the phases relaxed again in PBEsol, in our DFT code, with steps from PET-MAD (95 atoms): 113 s on 8 vCPUs (AMD EPYC).", "PBEsol relaxations and responses to fields and strains, for 3 phases, in our DFT code (95 atoms): 1,042 s on 16 vCPUs (AMD EPYC).", "the phases relaxed again in LDA, in our DFT code, with steps from PET-MAD (95 atoms): 109 s on 8 vCPUs (AMD EPYC).", "LDA relaxations and responses to fields and strains, for 3 phases, in our DFT code (95 atoms): 1,176 s on 16 vCPUs (AMD EPYC).", "HSE06 relaxations and responses to fields and strains, for 3 phases, in our DFT code (95 atoms): 406 s on one H100."]}